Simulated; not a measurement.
{"formula": "FeCo2Ni", "space_group": "I-4m2", "property": "optical response and colour of a metal", "method": {"name": "r²SCAN", "program": "dft", "known_error": "In our tests on 21 metals, its reflectance near 633 nm missed the measured one by 4 percentage points in the median, but by 19 to 28 in copper, TiN and AuAl₂, and in an earlier test by 38 in VN."}, "notes": ["The spectrum is that of independent particles, without local fields or spin–orbit coupling. The free electrons' damping isn't calculated, but taken as 0.1 eV. The transitions between bands are smeared by 0.1 eV, and their lifetimes, which would smooth peaks and dips, are left out.", "A reflectance is a flat surface's at normal incidence, and the colour is that of its mirror reflection in daylight. They and ε are means over polarisations. The film is free-standing and has that mean ε, and the sunlight is AM1.5G. The sphere is far smaller than the wavelength, and a value for a range is a mean over photon energy. The dip is the lowest clear local minimum from 390 to 750 nm, and its place is only rough.", "These are the figures of the magnetic order that is given, and can change much with that order. The plasma energy and colour can be far off if the moments are false.", "The lowest plasmon is taken as the first energy at which ε₁ rises through zero with an ε₂ under 2, or under 5 if that zero is sharp. The strongest peak of energy loss can lie far higher. Over 8 eV ε₁ often grazes zero, so the plasmon can be many eV wide, and another zero could have counted. Its energy hasn't been tested against measurement.", "The remaining notes are on the crystal's structure and ground state.", "r²SCAN puts the magnetic metals Cr, Fe and Co too low in energy beside many of their compounds, so one that has been made can seem unstable, most of all where that element is among its competing phases.", "r²SCAN can give a metal moments that are too large, or that the real one lacks, and can choose the wrong order."], "caution": "The crystal's structure or ground state is in some doubt; see the notes after the results.", "values": {"unscreened_plasma_energy_of_free_electrons_eV": 6.83, "least_unscreened_plasma_energy_over_polarisations_eV": 6.53, "polarisation_of_plasmon_and_onset": "none, as they are those of the mean ε", "lowest_plasmon_eV": 11.99, "interband_onset_eV": null, "reflectance_percent": {"450 nm": 57, "550 nm": 62, "633 nm": 63, "650 nm": 63}, "permittivity_at_633_nm": {"ε1": -7.4, "ε2": 26}, "dip_in_reflectance": {"wavelength_nm": 500, "reflectance_percent": 57}, "interband_ε2": {"0.5 eV": 42, "0.75 eV": 28, "1 eV": 25, "1.25 eV": 24, "1.5 eV": 25, "2 eV": 25, "3 eV": 18, "5 eV": 4.9}, "plasmonic_quality_−ε1/ε2_at_633_nm": 0.29, "colour_CIELAB": {"L*": 83, "a*": 2, "b*": 3, "C*": 4}, "sunlight_absorbed_by_an_opaque_piece_percent": 33, "daylight_through_a_10_nm_film_percent": 20, "width_of_hyperbolic_range_eV": 0.0, "absorption_of_a_small_sphere_in_water_um2_per_um3": {"400 to 700 nm": 13, "700 to 1350 nm": 4.7}, "mean_interband_ε2_from_800_to_2500_nm": 27}, "structure": {"cell": {"a": 3.557, "c": 6.912}, "sites": [["Fe", "2a", 0, 0, 0], ["Co", "2b", 0, 0, 0.5], ["Co", "2c", 0, 0.5, 0.25], ["Ni", "2d", 0, 0.5, 0.75]], "relaxed_in": "r²SCAN", "starting_structure": "a calculated one from the Alexandria database"}, "ground_state": {"method": "r²SCAN", "program": "dft", "energy_above_hull_meV_per_atom": 80, "magnetic_order": "ferromagnetic"}, "notes_on_the_results": {"notes": ["The free electrons' plasma energy is 6.83 eV (7.0 across c and 6.5 along c). The mean ε₁ first rises through zero at 6.83 eV, but with an ε₂ of 3.9 that is too damped to count as a plasmon. With such a loss a zero counts only if its width is under a fifth of its energy, and this one's width is 6.10 eV. The lowest zero that is sharp, or has little loss, is the plasmon at 11.99 eV.", "Up to 8 eV, the mean ε₂ of the transitions between bands has a local peak of 5.2 at 7.4 eV. It is already over 1 at 0.3 eV, the lowest energy that is looked at, so no onset is given. A clear window, in which it stays under 1 just above the plasmon, is looked for only where the plasmon lies under 5 eV.", "At 633 nm, depending on the polarisation, it reflects 62% across c and 66% along c, a contrast of 3 points by the unrounded values.", "The absorption of a small sphere of it in water has no strong, clear peak between 0.5 and 5 eV, but rises to 107 μm² per μm³ by 5 eV. The sphere's plasmon needs ε₁ near −3.5 and a small ε₂.", "From 6.88 eV to 7.14 eV, ε₁ is negative for one polarisation and positive for another. But to count as hyperbolic it has to be larger in size than ε₂ in both, and no such range is 0.05 eV wide. Within that stretch it comes nearest at 7.04 eV, where ε is −0.57 + 4.4i across c and 0.16 + 4.5i along c.", "The remaining notes are on the crystal's structure and ground state.", "Another structure of this formula, one from Alexandria in space group P4/mmm, lies 14 meV per atom below the crystal."]}, "run_times": {"this_property": ["r²SCAN single point with independent-particle optics (4 atoms, 4,800 k-points, 75 bands, k·p interpolation between the k-points, spin-polarised): 5.7 min on 4 vCPUs (Intel Xeon)."]}}